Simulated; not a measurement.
{"formula": "LuCoC2", "space_group": "Amm2", "property": "the elastic constants, and the bulk, shear and Young's moduli, in a hybrid", "method": {"name": "small strains in a hybrid, starting from the crystal as relaxed in PBE0", "program": "dft", "run_in": "PBE0", "as_run": ["The DFT code strained the relaxed crystal in PBE0. Its stresses are corrected for a coarse k-mesh by runs of r²SCAN. r²SCAN has next to no gap there, so a second coarse mesh checks that correction. With unscreened exchange a metal's shear constants may be further off."], "by_quantity": ["bulk modulus: PBE0, Hill's mean"], "in_general": "The crystal is strained slightly along each independent direction, in the hybrid that relaxed it and its own magnetic order. Each cell's atoms are relaxed on a coarse k-mesh, and r²SCAN's change of stress on a fine one corrects for that, except in a magnetic or correlated insulator, or where a strain nearly closes r²SCAN's gap. The moduli are Hill's means at 0 K. The DFT code relaxes the crystal and each strained cell's atoms, and gives the stresses. Our own scripts combine them and fit the constants.", "caveats": ["Those differ slightly, which adds to the error of any difference between the runs, and can by itself fail a check."]}, "caution": "Some of these results are doubtful; see the notes after them.", "structure": {"cell": {"a": 3.418, "b": 4.417, "c": 5.982}, "sites": [["Lu", "2a", 0, 0, 0], ["Co", "2b", 0.5, 0, 0.3841], ["C", "4e", 0.5, 0.1545, 0.686]], "relaxed_in": "PBE0", "starting_structure": "a calculated one from the Materials Project"}, "values": {"bulk_modulus_in_GPa": 187, "shear_modulus_in_GPa": 107, "Young's_modulus_in_GPa": 270}, "notes_on_the_results": {"notes": ["The DFT code strained the relaxed crystal in PBE0. Its stresses are corrected for a coarse k-mesh by runs of r²SCAN. r²SCAN has next to no gap there, so a second coarse mesh checks that correction. With unscreened exchange a metal's shear constants may be further off.", "Elastic constants in GPa (atoms relaxed under strains of about 2%, x along a and y in the plane of a and b): C₁₁ = 253, C₁₂ = 84.4, C₁₃ = 78.6, C₂₂ = 437, C₂₃ = 200, C₃₃ = 362, C₄₄ = 167, C₅₅ = 73.7, C₆₆ = 92.4.", "A polycrystal, by Hill's mean: bulk modulus 187 GPa, shear modulus 107 GPa, Young's modulus 270 GPa, Poisson's ratio 0.26.", "With 756 k-points on the coarse mesh in place of 729, the bulk and shear moduli are 188 and 108 GPa, and single strains' stiffnesses move by up to 3%.", "Held at PBE0's lattice and not its own, and with its atoms relaxed, r²SCAN gives a bulk modulus of 187 GPa and a shear modulus of 108 GPa."], "on_the_method": {"caveats": ["With 756 k-points on the coarse mesh in place of 729, the bulk and shear moduli are 188 and 108 GPa, and single strains' stiffnesses move by up to 3%."]}}, "run_times": {"this_calculation": ["r²SCAN relaxation in a fixed cell for the elastic constants, 7 runs (4 atoms, 8,800 k-points): from 2.1 min (6 steps) to 4.8 min (7 steps) on 16 vCPUs, summing to 24 min.", "PBE0 relaxation in a fixed cell for the elastic constants, 6 runs (4 atoms, 9×9×9 k-mesh): from 4.6 min (4 steps) to 6.9 min (6 steps) on 16 vCPUs (AMD EPYC), summing to 34 min.", "r²SCAN single point for the elastic constants, 12 runs (4 atoms): from 11 s (9×9×9 k-mesh) to 45 s (756 k-points) on 4 vCPUs, summing to 5.0 min.", "r²SCAN single point for the elastic constants, 6 runs (4 atoms, 8,800 k-points): 29 to 48 s each on 16 vCPUs, summing to 3.7 min.", "PBE0 single point for the elastic constants, 6 runs (4 atoms, 756 k-points): 79 s to 2.4 min each on 16 vCPUs (AMD EPYC), summing to 11 min.", "Together these used 20 vCPU-hours."]}}